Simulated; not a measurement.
{"formula": "Nb2Te3", "space_group": "P2_1/m", "property": "electric field gradients and quadrupole couplings", "method": {"name": "r²SCAN", "program": "dft", "known_error": "In our tests on 74 crystals, 83 quadrupole couplings of various elements lay typically 10% from the measured ones, and within 25% four times in five, though small ones can be far off."}, "notes": ["The gradients are for atoms at rest. Vzz is the tensor's principal value of largest size. A coupling is the size of eQVzz/h, for the isotope's tabulated quadrupole moment Q (Stone, IAEA, INDC(NDS)-0833, 2021). A site's number counts its element's sites in the structure's order.", "Spin–orbit coupling is left out, which can move the gradients at and beside Te. In our tests it moved some heavy elements' by next to nothing, and Bi's in Bi₂Se₃ by over half."], "caution": "Some of these results are doubtful; see the notes after them.", "structure": {"cell": {"a": 7.167, "b": 3.686, "c": 9.93, "beta": 105.69}, "sites": [["Nb", "2e", 0.1144, 0.25, 0.1332], ["Nb", "2e", 0.3287, 0.25, 0.4975], ["Te", "2e", 0.5241, 0.25, 0.2948], ["Te", "2e", 0.7283, 0.25, 0.0127], ["Te", "2e", 0.9668, 0.25, 0.6591]], "relaxed_in": "r²SCAN", "starting_structure": "a calculated one from the Alexandria database"}, "values": {"sites": {"Nb1": {"Vzz_1e21_V_per_m2": -6.24, "asymmetry": 0.52, "Vzz_axis": "at 15° to its shortest bond (to Te)", "isotope": "93Nb", "quadrupole_coupling_size_MHz": 48.3, "highest_NQR_line_MHz": 7.86}, "Nb2": {"Vzz_1e21_V_per_m2": 2.6, "asymmetry": 0.77, "Vzz_axis": "at 29° to its shortest bond (to Te)", "isotope": "93Nb", "quadrupole_coupling_size_MHz": 20.1, "highest_NQR_line_MHz": 3.19}, "Te1": {"Vzz_1e21_V_per_m2": 5.53, "asymmetry": 0.3}, "Te2": {"Vzz_1e21_V_per_m2": -13.4, "asymmetry": 0.05}, "Te3": {"Vzz_1e21_V_per_m2": -6.72, "asymmetry": 0.23}}}, "ground_state": {"method": "r²SCAN", "program": "dft", "energy_above_hull_meV_per_atom": 32, "magnetic_order": "none"}, "notes_on_the_results": {"notes": ["By Löwdin's projections, Nb1's d orbitals hold 4.39 electrons, and dxy + dx²−y² − (dxz + dyz)/2 − dz² is −0.32, with z along the axis of Vzz; Nb2's d orbitals hold 4.36 electrons, and dxy + dx²−y² − (dxz + dyz)/2 − dz² is −0.05, with z along the axis of Vzz. These counts move charge from anions to cations, so they compare only between sites with like neighbours, and to about 0.03 electron. A positive imbalance makes Vzz more positive, but uneven p orbitals, which aren't counted, often outweigh it.", "At Te1, Te2 and Te3, a coarser mesh of k-points may change the gradient by up to a quarter, or by 0.04 × 10²¹ V/m² where it is small."]}, "run_times": {"this_property": ["r²SCAN single point with electric field gradients, 2 runs (10 atoms): 19 s (720 k-points) and 35 s (1,540 k-points) on 16 vCPUs (AMD EPYC).", "r²SCAN single point (10 atoms, 336 k-points): 17 s on 16 vCPUs (AMD EPYC).", "Together these used 19 vCPU-minutes."]}}